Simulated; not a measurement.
{"series": "Capture at the (-1/-2) level of O_i in α-quartz SiO₂, alone and with a neighbouring defect", "what_changes": "the neighbour", "about": "These values are gathered from the members' own records, and the series may have further members that aren't given here. A pair of members is compared in the methods that have both. The methods disagree on it if two put it in opposite orders, each by more than any stated margin, and it's otherwise too close to tell if one is within that margin. Signs are counted likewise. A percentage is null where the mean size is within the margin. Agreement between methods doesn't show that they're right.", "quantities": [{"quantity": "the level above the valence band, in eV", "methods_and_checks": ["DFT, in supercells of 120 to 224 sites, with the screened hybrid HSE06, r²SCAN with 1/ε∞ of exact exchange (DD-r²SCAN), the middle-range hybrid HISS and plain r²SCAN. Each has its own band edges and its own curves, along the line between the two charges' minima. A small v is a vacancy. HSE06's levels passed their lab check, missing 55 measured ones, mostly in Si, Ge and GaN, by 0.13 eV on average (10% of the gap), while HISS's and r²SCAN's failed it. HSE06's differences within a host missed by 0.14 eV, nearly their own mean size, its only three in oxides were about 0.4 eV too shallow, and no gate oxide or silicon nitride was checked."], "members": [{"member": "C_Si–O_i", "note": "-1 is never the stable charge. Its own record has further notes.", "HSE06": 4.67, "DD-r²SCAN": 6.63, "HISS": 5.4, "r²SCAN": 3.87}, {"member": "O_i–O_i", "note": "Its own record has further notes.", "HSE06": 5.23, "DD-r²SCAN": 7.06, "HISS": 5.97, "r²SCAN": 4.31}, {"member": "As_Si–O_i", "note": "-2 is never the stable charge. Its own record has further notes.", "HSE06": 7.13, "DD-r²SCAN": 9.11, "HISS": 8.08, "r²SCAN": 6.05}, {"member": "Sn_Si–O_i", "note": "Its own record has further notes.", "HSE06": 4.27, "DD-r²SCAN": 5.99, "HISS": 4.88, "r²SCAN": 3.54}], "agreement": {"margin": 0.03, "all methods": {"on_each_member's_sign": {"agree": 4, "disagree": 0}, "on_each_pair's_order": {"agree": 6, "disagree": 0}}, "DD-r²SCAN against HSE06": {"on_each_member's_sign": {"agree": 4, "disagree": 0}, "on_each_pair's_order": {"agree": 6, "disagree": 0}, "mean_difference": 1.87, "mean_absolute_difference_as_percent_of_the_mean_size": 35.2, "mean_absolute_difference_in_changes_between_members_as_percent_of_their_mean_size": 10.0}, "HISS against HSE06": {"on_each_member's_sign": {"agree": 4, "disagree": 0}, "on_each_pair's_order": {"agree": 6, "disagree": 0}, "mean_difference": 0.758, "mean_absolute_difference_as_percent_of_the_mean_size": 14.2, "mean_absolute_difference_in_changes_between_members_as_percent_of_their_mean_size": 11.3}, "r²SCAN against HSE06": {"on_each_member's_sign": {"agree": 4, "disagree": 0}, "on_each_pair's_order": {"agree": 6, "disagree": 0}, "mean_difference": -0.883, "mean_absolute_difference_as_percent_of_the_mean_size": 16.6, "mean_absolute_difference_in_changes_between_members_as_percent_of_their_mean_size": 12.8}}}, {"quantity": "the mean of the two charges' relaxation energies, in eV", "methods_and_checks": ["DFT, in supercells of 120 to 224 sites, with the screened hybrid HSE06, r²SCAN with 1/ε∞ of exact exchange (DD-r²SCAN), the middle-range hybrid HISS and plain r²SCAN. Each has its own band edges and its own curves, along the line between the two charges' minima. A small v is a vacancy. These missed their lab check: 20 in HSE06, mostly in GaN, were too large by 0.17 eV on average (53% of their mean), as an offset and not a factor, though changes within a host were good to 28%."], "members": [{"member": "C_Si–O_i", "note": "-1 is never the stable charge. Its own record has further notes.", "HSE06": 2.47, "DD-r²SCAN": 2.74, "HISS": 2.67, "r²SCAN": 2.22}, {"member": "O_i–O_i", "note": "Its own record has further notes.", "HSE06": 2.01, "DD-r²SCAN": 2.22, "HISS": 2.17, "r²SCAN": 1.89}, {"member": "As_Si–O_i", "note": "-2 is never the stable charge. Its own record has further notes. HSE06's, DD-r²SCAN's, HISS's and r²SCAN's rest on an extended curve.", "HSE06": 2.68, "DD-r²SCAN": 3.03, "HISS": 3.03}, {"member": "Sn_Si–O_i", "note": "Its own record has further notes.", "HSE06": 2.19, "DD-r²SCAN": 2.45, "HISS": 2.38, "r²SCAN": 1.97}]}, {"quantity": "the classical barrier to capturing an electron, in eV, where the level is in the gap and the curves give one under 2.5", "methods_and_checks": ["DFT, in supercells of 120 to 224 sites, with the screened hybrid HSE06, r²SCAN with 1/ε∞ of exact exchange (DD-r²SCAN), the middle-range hybrid HISS and plain r²SCAN. Each has its own band edges and its own curves, along the line between the two charges' minima. A small v is a vacancy. These missed their lab check: half of 16 in HSE06 were 0.12 to 2.3 eV where the measured activation energy is under 0.09, so a high one doesn't show that the real capture is slow."], "members": [{"member": "C_Si–O_i", "note": "-1 is never the stable charge. Its own record has further notes.", "r²SCAN": 0.01}, {"member": "O_i–O_i", "note": "Its own record has further notes.", "HSE06": 0.03, "HISS": 0.06, "r²SCAN": 0.01}, {"member": "As_Si–O_i", "note": "-2 is never the stable charge. Its own record has further notes."}, {"member": "Sn_Si–O_i", "note": "Its own record has further notes. HSE06's is not found, as the level stops moving."}]}, {"quantity": "the classical barrier to capturing a hole, in eV, where the level is in the gap and the curves give one under 2.5", "methods_and_checks": ["DFT, in supercells of 120 to 224 sites, with the screened hybrid HSE06, r²SCAN with 1/ε∞ of exact exchange (DD-r²SCAN), the middle-range hybrid HISS and plain r²SCAN. Each has its own band edges and its own curves, along the line between the two charges' minima. A small v is a vacancy. These missed their lab check: half of 16 in HSE06 were 0.12 to 2.3 eV where the measured activation energy is under 0.09, so a high one doesn't show that the real capture is slow."], "members": [{"member": "C_Si–O_i", "note": "-1 is never the stable charge. Its own record has further notes. HSE06's is not found, as the level stops moving."}, {"member": "O_i–O_i", "note": "Its own record has further notes. HSE06's and r²SCAN's rest on an extended curve."}, {"member": "As_Si–O_i", "note": "-2 is never the stable charge. Its own record has further notes. HSE06's is over 2.5."}, {"member": "Sn_Si–O_i", "note": "Its own record has further notes. HSE06's is 0.7 to 1.1, by where the extension begins. HISS's rests on an extended curve."}]}]}